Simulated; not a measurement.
{"property": "adsorption energy", "adsorbate": "SiH4", "adsorbate_name": "silane", "adsorbate_formula": "H4Si", "surface": "α-quartz SiO₂(10-10) with 7.6 vicinal silanols per nm²", "series": ["Adsorption of the hydrides of Si, P, S and Cl on α-quartz SiO₂(10-10) with 7.6 vicinal silanols per nm², changing the element", "Adsorption of SiH4 on hydroxylated SiO₂, changing its form and face"], "definition": "The energy of the slab with one adsorbate, less those of the relaxed clean slab and the free adsorbate, so that a negative one means binding. It has no zero-point, thermal or spin–orbit term.", "method": "Plane-wave PAW DFT, with a dipole correction and Gaussian smearing of 0.01 eV, extrapolated to none. r²SCAN+rVV10 relaxed the slabs at a cutoff of 570 eV with the Γ point. rev-vdW-DF2, RPBE-D3, HSE06-D3 and ωB97M-V are self-consistent single points on those structures, at 510 eV (570 for ωB97M-V). D3 is the dftd3 library's, with zero damping for RPBE and Becke–Johnson damping for HSE06. The free adsorbate is in a box, at Γ. The DFT code's cutoffs are the middle of a smooth edge, and its single points have its search for lower electronic states. The slab's runs have no spin, and that with the adsorbate was tested for a magnetic state.", "slab": "The slab was cut from the bulk crystal, with six planes of Si. Its lowest layers are held at the bulk's places, and their cut bonds are capped with OH. Its top was annealed with the learned potential PET-MAD-S 1.6, and r²SCAN+rVV10 then chose among several forms. Its cell has 30 Si, 70 O and 20 H, and one adsorbate on one side, which is 0.76 per nm².", "search": "The learned potential PET-MAD with D3 proposed poses from 80 starts and 48 further moves. DFT took a few steps in 10 trials, and went on to relax 4. The search was for the whole molecule, and didn't look for its reactions, whose products may lie much lower. Starts were put in contact, so a barrier may lie between the gas and a structure here.", "known_errors": "Against 14 measured energies of small molecules on hydroxylated silica, r²SCAN+rVV10 failed our check. It missed them by 0.51 eV on average (95% of their mean), mostly binding too strongly, and changes between like cases by 0.30 eV (326%). The other methods' errors in the energies were 83% in rev-vdW-DF2, 78% in RPBE-D3, 101% in HSE06-D3 and 93% in ωB97M-V. All but one of those cases set a powder against the best site of a small patch of glass, which has deep hollows and strained Si. They leave out additions across a Si–O bond, by a rule made after the first results. On quartz, the one crystal, r²SCAN+rVV10's error was 5%. None of those adsorbates had Si. In 76 adsorptions of molecules on silicon and, less often, its oxide and nitride, mostly weak ones, the mean differences from our values corrected to CCSD(T) were 8% (0.05 eV) for r²SCAN+rVV10, 10% for rev-vdW-DF2, 12% for ωB97M-V, 15% for RPBE-D3 and 17% for HSE06-D3. In 70 random cases, two searches that were at least as thorough as this one differed by over 0.05 eV in five (by up to 1.2 eV, or about 50%), and in a sixth only one of them found a minimum with the molecule whole. So a lower structure is missed in a few per cent or more. In 25 cases, 1.3 to 2 times the area moved the energy by 0.02 eV on average (1%), and 0.19 at most. In 27 cases on nine crystalline faces, a slab half as thick again moved it by 0.01 eV on average (1%) and 0.08 at most, but on rutile TiO₂(110) the thickness moved it by up to 0.3 eV (12%).", "adsorption_energy_eV": {"r²SCAN+rVV10": -0.22, "rev-vdW-DF2": -0.18, "RPBE-D3": -0.18, "HSE06-D3": -0.24, "ωB97M-V": -0.24}, "agreement": "The 5 functionals agree on the sign. They span 0.06 eV, or 27% of r²SCAN+rVV10's value.", "in_r²SCAN+rVV10": {"geometry": {"about": "A bond here is a distance within 0.4 Å of the sum of two covalent radii, or 0.3 Å with H.", "binding": "No atom of it is within bonding distance of the surface, and it has no ordinary hydrogen bond.", "pair_that_comes_nearest_to_a_bond_ang": {"adsorbate Si to surface O": 3.23}, "height_of_its_lowest_Si_over_the_outermost_O_ang": 2.44, "its_most_changed_bonds_free_and_adsorbed_ang": {"Si–H": [[1.481, 1.483], [1.481, 1.483], [1.481, 1.481], [1.481, 1.481]]}, "largest_move_in_the_slab_but_for_H_ang": {"O": 0.04}, "shortest_distance_to_its_periodic_images_ang": 9.15}, "parts_of_the_energy_eV": {"straining_the_slab": 0.0, "straining_the_adsorbate": 0.0, "joining_the_two_in_those_shapes": -0.22}, "rVV10's_term_within_the_whole_eV": -0.13, "bader_charges_e": {"net_on_the_adsorbate's_atoms": 0.01}, "dipole_of_the_free_adsorbate_debye": 0.0, "shift_of_the_vacuum_level_on_adsorption_eV": -0.01, "vibrations": {"about": "Harmonic and unscaled. The slab is fixed. Modes against the surface are rough, and those under 100 cm⁻¹ aren't listed.", "free_per_cm": [2243, 2243, 2242, 2233, 977, 977, 908, 907, 907], "adsorbed_per_cm": [2245, 2241, 2235, 2228, 979, 971, 910, 906, 905, 238, 188, 181], "change_of_zero_point_energy_on_adsorption_eV": 0.04}, "structure": {"about": "In Å, from the slab's nearest atom, with z along the outward normal.", "cell_ang": [[11.121, 0.0, 0.0], [0.937, 11.766, 0.0], [0.0, 0.0, 26.0]], "adsorbate": ["Si -1.22 2.98 2.30", "H -1.96 4.12 1.69", "H -2.15 2.21 3.15", "H -0.09 3.48 3.11", "H -0.71 2.09 1.23"], "nearest_atoms_of_the_slab": ["H 0.00 0.00 0.00", "H -2.66 0.68 0.00", "H -0.02 5.41 -0.01", "O 0.42 4.54 -0.01", "O -2.24 -0.20 0.00", "O -1.20 2.96 -1.61", "O -3.36 2.26 -0.29", "O -2.97 4.77 -1.13", "O 1.30 2.42 -1.13", "O 0.92 -0.09 -0.28", "Si 0.26 3.63 -1.35", "H -1.67 7.02 -0.02", "Si -2.79 3.21 -1.49", "H -4.29 2.33 -0.04", "O -0.74 6.96 -0.28", "Si 1.48 0.86 -1.49", "O -3.88 6.87 0.00"]}}, "orbital_levels_from_the_vacuum_eV": {"about": "A thin slab's edges differ from a thick crystal's, and may be those of either face. An empty level within 1.2 eV of the vacuum is left out.", "r²SCAN+rVV10": {"clean_slab_over_the_whole_zone": {"highest_filled": -8.49, "lowest_empty": -2.05}, "free_adsorbate": {"highest_filled": -8.83}, "with_the_adsorbate_on_the_mesh": {"highest_filled": -8.43, "lowest_empty": -2.04, "shares_of_those_on_the_adsorbate": [0.28, 0.01]}}, "HSE06": {"clean_slab_over_the_whole_zone": {"highest_filled": -9.4, "lowest_empty": -1.85}, "free_adsorbate": {"highest_filled": -9.45}, "with_the_adsorbate_on_the_mesh": {"highest_filled": -9.19, "lowest_empty": -1.85, "shares_of_those_on_the_adsorbate": [0.64, 0.01]}}}, "runs_below": "They are those on the slab with its adsorbate, and any that ran out of memory. The references' had like inputs, and are left out with their warnings. The first steps were stopped after six on purpose, which the DFT code can call a failure.", "run_times": ["search for poses with the learned potential PET-MAD-S 1.6.0 and D3 (125 atoms): 1,066 s on 16 vCPUs (Intel Xeon).", "r²SCAN+rVV10 first steps from several poses in the DFT code, 3 runs (125 atoms): 111 to 233 s each on 8 vCPUs (AMD EPYC).", "r²SCAN+rVV10 relaxation, 3 runs (125 atoms): 23 to 206 s each on 8 vCPUs (AMD EPYC, Intel Xeon).", "r²SCAN+rVV10 forces at displaced structures, for vibrations, in the DFT code (125 atoms): 610 s on 8 vCPUs (AMD EPYC).", "r²SCAN+rVV10 single point, 2 runs (125 atoms): 71 to 108 s each on 8 vCPUs (AMD EPYC).", "rev-vdW-DF2 and RPBE single points (125 atoms): 20 s on 8 vCPUs (AMD EPYC).", "HSE06 single point (125 atoms): 11 s on one H200.", "ωB97M-V single point (125 atoms): 14 s on one H200."]}